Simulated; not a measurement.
{"formula": "GaZrF5", "space_group": "C2/c", "property": "effective masses", "method": {"name": "r²SCAN without spin–orbit coupling or phonons, as the bare bands' conductivity masses, averaged over each edge's carriers at 300 K", "program": "The DFT code and BoltzTraP2 26.3.1"}, "notes": ["A carrier's mass is the harmonic mean over directions.", "The distance to the next band is the least at one k-point, among the states within 0.1 eV of the edge.", "Values are capped at 50 mₑ. A heavier mass is only rough, and the interpolation's noise can make it far too light.", "Coordinates of k are in the reciprocal axes of the conventional cell.", "The remaining notes are on the crystal's structure and ground state.", "The gap of a halide in r²SCAN is typically 25 to 35% too narrow, by our tests."], "caution": "Some of these results are doubtful; see the notes after them.", "values": {"electron_mass_mₑ": 4.7, "electron_masses_by_direction_mₑ": {"along c": 1.6, "normal to the bc plane": "over 50", "along b": "over 50"}, "electron_density_of_states_mass_mₑ": 13, "effective_density_of_conduction_states_at_300_K_per_cm3": 1.2e+21, "conduction_bottom_at": "zone-boundary point k = (1, 0, 0)", "distance_to_the_next_conduction_band_eV": 0.04, "hole_mass_mₑ": 1.9, "hole_masses_by_direction_mₑ": {"at 8° from the normal to the ab plane": 1.2, "along b": 2.4, "at 8° from a": 3.2}, "hole_density_of_states_mass_mₑ": 2.4, "effective_density_of_valence_states_at_300_K_per_cm3": 9.2e+19, "valence_top_at": "zone-boundary point k = (1, 0, 0)", "distance_to_the_next_valence_band_eV": 0.57}, "structure": {"cell": {"a": 8.277, "b": 7.658, "c": 7.95, "beta": 101.95}, "sites": [["Ga", "4e", 0, 0.4655, 0.25], ["Zr", "4a", 0, 0, 0], ["F", "4e", 0, 0.9156, 0.25], ["F", "8f", 0.0653, 0.2366, 0.1003], ["F", "8f", 0.2352, 0.0639, 0.5316]], "relaxed_in": "r²SCAN", "starting_structure": "a calculated one from the Alexandria database"}, "ground_state": {"method": "r²SCAN", "program": "dft", "energy_above_hull_meV_per_atom": 160, "magnetic_order": "none"}, "notes_on_the_results": {"notes": ["Electrons, whose edge lies at the zone-boundary point k = (1, 0, 0): 1.58 mₑ along c, 190 normal to the bc plane and 280 along b, with a harmonic mean of 4.69. Their density-of-states mass, with all bands and valleys, is 13.3 mₑ. At the edge's own wavevector, the next band lies 0.13 eV higher. Among the states within 0.1 eV of the edge, that vertical distance falls to about 0.04 eV.", "The remaining notes are on the crystal's structure and ground state.", "The crystal's relaxation moved far from the starting structure.", "Another structure of this formula, one built by analogy with a form of TlZrF₅, in space group P2_1/c, lies 70 meV per atom below the crystal."], "on_the_method": {"known_error": "We have no test on bands as narrow as its electrons', whose masses depend strongly on the functional, and whose real carriers often hop as small polarons, while in our tests the holes' masses of nine semiconductors were 13% off HSE06's."}}, "run_times": {"this_property": ["r²SCAN single point with band energies, 5 runs (14 atoms, 45 k-points): from 7 s (bands at 72 k-points) to 21 s (bands at 320 k-points) on 16 vCPUs (AMD EPYC), summing to 68 s.", "BoltzTraP2, band interpolation and Boltzmann transport (14 atoms, 6 bands, 570 irreducible k-points): 11 s on 4 vCPUs (AMD EPYC).", "Together these used 19 vCPU-minutes."]}}